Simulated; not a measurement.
{"formula": "Cs2MnTe2", "space_group": "Ibam", "property": "electronic permittivity and Born charges", "method": {"name": "HSE06 perturbation theory, with the ions held, on the structure from r²SCAN+rVV10, in its magnetic order", "program": "dft", "known_error": "In our tests of HSE06 on 15 magnetic insulators, beside four in which it gave no value or didn't finish, the electronic permittivity was typically 6% from the measured one, and no crystal's mean error was much over 10%, except in two compounds of Eu, whose values were 20 and 51% too high."}, "notes": ["The indices and the reflectance, at normal incidence, hold well below the gap and above the vibrations, and the polarisability is by Clausius and Mossotti's relation. A single permittivity is a mean over directions, and the single index and the reflectance follow from the mean electronic permittivity. The principal indices are listed lowest first, and the birefringence is their spread.", "Tensors have x along a and y in the plane of a and b, and a Born tensor is that of the atom at its site's listed position, with a row for each direction of the field.", "The structure's stability wasn't tested in HSE06.", "The values leave out spin–orbit coupling.", "The remaining notes are on the crystal's structure and ground state.", "Without a U, the gap in r²SCAN+rVV10 of a compound with moments on an open d shell can be several times too narrow.", "With spin–orbit coupling a gap in r²SCAN+rVV10 is usually too narrow, so it needn't be nearer the real one than the gap without.", "r²SCAN+rVV10 can choose the wrong magnetic order, or give one to a crystal that really has none."], "structure": {"cell": {"a": 7.918, "b": 15.237, "c": 7.089}, "sites": [["Cs", "8j", 0.1684, 0.3541, 0], ["Mn", "4a", 0, 0, 0.25], ["Te", "8j", 0.1826, 0.1002, 0]], "relaxed_in": "r²SCAN+rVV10", "starting_structure": "a measured one from the Crystallography Open Database"}, "values": {"electronic_permittivity": 4.2, "refractive_index": 2.05, "principal_refractive_indices": [1.983, 1.99, 2.168], "birefringence": 0.185, "reflectance_below_the_gap": 0.118, "electronic_polarisability_Å3_per_formula_unit": 26.3, "electronic_permittivity_tensor": [[3.96, 0, 0], [0, 3.93, 0], [0, 0, 4.7]], "born_charges_e": [{"site": "Cs", "mean": 1.24, "tensor": [[1.28, 0.24, 0], [0.11, 1.26, 0], [0, 0, 1.18]]}, {"site": "Mn", "mean": 1.53, "tensor": [[1.1, 0, 0], [0, 1.09, 0], [0, 0, 2.4]]}, {"site": "Te", "mean": -2.01, "tensor": [[-1.83, -0.54, 0], [-0.49, -1.8, 0], [0, 0, -2.39]]}]}, "ground_state": {"method": "r²SCAN+rVV10", "program": "dft", "energy_above_hull_meV_per_atom": 0, "magnetic_order": "antiferromagnetic"}, "run_times": {"this_property": ["HSE06 single point (10 atoms, 16 k-points, spin-polarised): 47 s on 16 vCPUs (AMD EPYC).", "HSE06 DFPT permittivity and Born charges with their ground state (10 atoms, 16 k-points, further k-points of its own for the field's response, spin-polarised): 7.2 min on 32 vCPUs (AMD EPYC).", "Together these used 4.1 vCPU-hours."]}}